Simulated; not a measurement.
{"formula": "Ti5Ru4Ag", "space_group": "P4/mmm", "property": "electric field gradients and quadrupole couplings", "method": {"name": "r²SCAN", "program": "dft", "known_error": "In our tests on 74 crystals, 83 quadrupole couplings of various elements lay typically 10% from the measured ones, and within 25% four times in five, though small ones can be far off."}, "notes": ["The gradients are for atoms at rest. Vzz is the tensor's principal value of largest size. A coupling is the size of eQVzz/h, for the isotope's tabulated quadrupole moment Q (Stone, IAEA, INDC(NDS)-0833, 2021). A site's number counts its element's sites in the structure's order."], "caution": "Some of these results are doubtful; see the notes after them.", "structure": {"cell": {"a": 3.06, "c": 16.021}, "sites": [["Ti", "1a", 0, 0, 0], ["Ti", "2g", 0, 0, 0.1916], ["Ti", "2g", 0, 0, 0.3826], ["Ru", "2h", 0.5, 0.5, 0.0959], ["Ru", "2h", 0.5, 0.5, 0.2889], ["Ag", "1d", 0.5, 0.5, 0.5]], "relaxed_in": "r²SCAN", "starting_structure": "a calculated one from the Alexandria database"}, "values": {"sites": {"Ti1": {"Vzz_1e21_V_per_m2": -0.08, "asymmetry": 0.0, "Vzz_axis": "along c", "isotope": "49Ti", "quadrupole_coupling_size_MHz": 0.506, "highest_NQR_line_MHz": 0.108}, "Ti2": {"Vzz_1e21_V_per_m2": -0.14, "asymmetry": 0.0, "Vzz_axis": "along c", "isotope": "49Ti", "quadrupole_coupling_size_MHz": 0.827, "highest_NQR_line_MHz": 0.177}, "Ti3": {"Vzz_1e21_V_per_m2": 0.77, "asymmetry": 0.0, "Vzz_axis": "along c", "isotope": "49Ti", "quadrupole_coupling_size_MHz": 4.57, "highest_NQR_line_MHz": 0.979}, "Ru1": {"Vzz_1e21_V_per_m2": 0.46, "asymmetry": 0.0, "isotope": "101Ru", "quadrupole_coupling_size_MHz": 5.12, "highest_NQR_line_MHz": 1.54}, "Ru2": {"Vzz_1e21_V_per_m2": 0.32, "asymmetry": 0.0, "isotope": "101Ru", "quadrupole_coupling_size_MHz": 3.59, "highest_NQR_line_MHz": 1.08}, "Ag": {"Vzz_1e21_V_per_m2": 0.35, "asymmetry": 0.0}}}, "ground_state": {"method": "r²SCAN", "program": "dft", "energy_above_hull_meV_per_atom": 57, "magnetic_order": "none"}, "notes_on_the_results": {"notes": ["At Ti1, a coarser mesh of k-points changes the gradient by 7%.", "At Ti2, a coarser mesh of k-points changes the gradient by 6%.", "At Ru1, Ru2 and Ag, a coarser mesh of k-points may change the gradient by up to a quarter, or by 0.04 × 10²¹ V/m² where it is small."]}, "run_times": {"this_property": ["r²SCAN single point with electric field gradients, 2 runs (10 atoms): 12 s (1,350 k-points) and 21 s (2,646 k-points) on 16 vCPUs (AMD EPYC)."]}}